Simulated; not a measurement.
{"material": "amorphous SiO₂/largely crystalline HfO₂ with an oxide layer of 75% Ce and 25% Sc", "family": "dipole layers between amorphous silica and largely crystalline hafnia", "design": {"dopant": "Ce", "codopant": "Sc", "share": 25}, "added_cations_1e14_per_cm2": {"Ce": 5.44, "Sc": 1.81}, "method": "Learned potentials made this structure. NEP89 quenched the two films, and PET-MAD relaxed them, and then, with every mass set to 25 u, melted the middle of the stack at 5000 K, held it at 3200 K for 4.5 ps, cooled it to 1400 K in 9 ps and then to 100 K, and relaxed it. r²SCAN at 500 eV (PAW, Γ point, dipole correction) then relaxed it for up to 12 steps, towards 0.12 eV/Å. Atoms tagged 0 stayed where the potentials put them, and those tagged 2 moved as one body. The undoped stacks' and crystalline oxides' values were calculated beforehand in the DFT code, with the same PAW files. A threshold shift is the vacuum step of a blank, which is the same stack with a layer of HfO₂, less this stack's.", "check_against_measurements": "This method missed its check: for six elements, differences between mean shifts were 0.32 V off, where 0.25 was allowed and predicting no change gives 0.44. That supports a large change's direction, and not its size. The other quantities are unchecked. No measured shift was compared for Ce. Measured with Sc alone, in other stacks: −0.05 V for a whole film of its oxide, with fixed charge taken out (Adachi et al., ECS Transactions 11(4), 157, 2007).", "limits": "There is no silicon channel, gate metal or fixed charge, and the layer was put at the interface by hand. The potentials have no explicit long-range electrostatics. PET-MAD's energies favour large dipoles more than r²SCAN's do, so it probably exaggerates differences between layers. The slab's free faces can set its gap. The melt's height is fixed by an assumed volume for each oxide, which the added thickness mostly repeats.", "note": "This is one small glass. Its step scatters from glass to glass by 0.6 to 1.2 V, depending on the layer, so only the mean of many is a prediction. A state's shares are as the DFT code divides it among the atoms, and another division would give other shares.", "zero_of_the_shifts": "The blank only adds HfO₂ to HfO₂, which should shift nothing, yet its vacuum step lies 0.26 ± 0.05 V from that of the stack with no layer, for an unknown cause. So the zero of these shifts is unsure by about that much, and those from the blank were mostly more negative than the measured ones.", "threshold_shift_of_all_cells_V": {"mean": -0.376, "standard_error": 0.057, "cells": 125, "mean_from_the_stack_with_no_layer": -0.111}, "r2SCAN": {"vacuum_step_hafnia_less_silica_eV": -0.566, "slab_gap_eV": 1.618, "highest_filled_state_shares": {"Si": 0.0, "O": 0.95, "Hf": 0.05, "Sc": 0.0, "Ce": 0.0}, "lowest_empty_state_shares": {"Si": 0.0, "O": 0.03, "Hf": 0.0, "Sc": 0.0, "Ce": 0.97}, "threshold_shift_V": -0.682, "largest_force_left_eV_per_angstrom": 0.32, "dopants": {"Ce": {"effective_coordination_number": 5.01, "oxygen_bond_angstrom": 2.235, "share_of_its_oxygens_on_Si": 0.3, "share_of_its_oxygens_on_Hf": 0.43}, "Sc": {"effective_coordination_number": 5.37, "oxygen_bond_angstrom": 2.081, "share_of_its_oxygens_on_Si": 0.2, "share_of_its_oxygens_on_Hf": 0.5}}, "Si_O_Si_bridges": 44, "oxygens_on_one_Si": 8, "O_O_bonds": 0}, "structure_from_the_learned_potentials": {"cell_angstrom": [10.5, 10.5, 29.0], "elements": "Si O O O O O O Si O Si O O Si O Si Si O O O O O O O Si O Si Si Si O Si O O Si O Si O O O Si Si O O O O O O Si Si O O O O O O Si Si O O O O O Si Si O O O O Si O Si O Si Hf O O Hf O O Hf Hf Hf O O Hf O O Hf O O O O O O Hf Hf O O Hf O O O O O O O O Hf O O Hf O O Hf Hf O O Hf O O O O O O Hf O Hf O O O Hf O O O Hf Hf Hf Hf O O O O O Hf Hf Sc Ce O O Sc Ce O O O O O O O O Ce O Ce O Ce Ce O O O", "tags": "11101010101011101001100101010110001111101001011000011100110100110100000121111222111222112121221211121112111222122122121122212111121221212121222211111111111111111111111", "positions_angstrom": [[7.495, 4.224, 11.668], [0.982, 2.155, 9.408], [6.773, 8.182, 12.869], [4.388, 4.452, 5.967], [1.466, 8.178, 9.547], [7.135, 4.186, 5.9], [2.253, 2.078, 11.686], [8.097, 5.47, 6.276], [7.338, 2.639, 11.944], [2.338, 1.19, 5.712], [6.448, 1.406, 9.702], [5.652, 2.505, 7.345], [5.612, 7.468, 9.593], [7.07, 6.728, 9.664], [1.431, 4.075, 14.492], [0.326, 8.301, 8.337], [9.296, 9.744, 13.62], [5.387, 7.601, 7.945], [7.51, 8.94, 6.878], [4.483, 9.633, 12.938], [3.738, 4.219, 11.182], [2.685, 3.723, 7.68], [7.8, 0.941, 7.469], [10.316, 4.835, 11.952], [9.202, 10.196, 5.323], [6.369, 1.511, 11.314], [0.176, 9.542, 5.654], [0.255, 7.689, 10.594], [9.549, 5.746, 5.575], [3.615, 2.637, 10.979], [0.285, 8.54, 11.938], [5.148, 8.707, 5.683], [6.307, 1.23, 8.116], [0.181, 9.492, 7.268], [0.754, 2.035, 11.019], [6.145, 5.013, 12.0], [6.734, 0.122, 12.043], [4.577, 6.51, 10.422], [7.339, 5.301, 8.962], [5.132, 10.328, 5.939], [7.141, 2.369, 18.44], [1.743, 5.409, 5.739], [5.978, 4.854, 8.181], [0.136, 6.105, 10.983], [0.517, 6.892, 7.546], [3.546, 2.152, 9.432], [4.6, 5.51, 11.721], [0.481, 6.482, 5.972], [0.49, 7.967, 5.187], [2.345, 2.781, 5.254], [3.814, 0.568, 5.394], [5.631, 8.837, 10.483], [9.621, 8.132, 9.457], [0.872, 4.816, 13.144], [2.765, 4.144, 6.109], [6.256, 7.944, 6.614], [7.826, 4.274, 10.089], [4.069, 6.051, 13.128], [8.501, 5.274, 7.851], [4.831, 1.882, 11.719], [6.557, 0.323, 5.276], [7.849, 10.387, 6.207], [5.795, 9.22, 12.092], [0.08, 0.696, 11.639], [1.267, 0.123, 5.082], [10.368, 3.354, 11.308], [5.297, 0.058, 7.565], [2.272, 2.344, 8.425], [1.971, 1.234, 7.295], [5.749, 4.013, 6.791], [7.004, 6.656, 5.996], [0.124, 9.95, 12.736], [9.955, 2.26, 23.483], [4.275, 9.261, 18.196], [7.078, 4.076, 20.279], [0.542, 5.694, 19.798], [9.647, 9.066, 18.095], [3.557, 4.009, 23.909], [2.114, 7.508, 22.388], [4.705, 5.757, 23.476], [3.315, 3.977, 18.226], [7.48, 8.581, 15.566], [10.14, 7.445, 15.542], [9.953, 5.76, 23.491], [5.955, 5.758, 21.891], [5.997, 0.507, 23.857], [0.539, 2.312, 19.71], [1.871, 4.008, 20.25], [8.805, 7.511, 23.918], [7.174, 9.159, 18.392], [8.808, 0.516, 23.918], [1.849, 0.543, 20.19], [8.806, 4.008, 23.913], [4.703, 9.255, 23.481], [0.396, 9.305, 19.809], [0.704, 9.253, 21.906], [7.989, 3.849, 16.569], [8.349, 4.092, 18.605], [7.142, 5.834, 18.345], [0.748, 4.011, 23.856], [7.11, 7.485, 20.293], [1.335, 10.099, 13.813], [9.842, 4.049, 20.029], [3.232, 9.256, 22.094], [9.821, 7.485, 20.102], [9.82, 0.536, 19.766], [3.111, 7.612, 18.483], [8.484, 2.261, 22.094], [0.748, 0.51, 23.856], [7.37, 7.51, 22.384], [7.079, 0.501, 20.195], [3.556, 7.508, 23.908], [9.955, 9.259, 23.493], [5.688, 5.826, 19.758], [8.483, 9.262, 22.107], [3.229, 5.758, 22.092], [8.363, 0.368, 18.228], [0.711, 2.259, 21.9], [4.59, 7.542, 20.042], [4.524, 0.518, 19.983], [0.703, 5.762, 21.904], [3.235, 2.257, 22.099], [5.997, 4.014, 23.856], [5.722, 2.192, 19.825], [3.557, 0.506, 23.912], [5.69, 9.293, 19.778], [5.243, 1.386, 14.749], [4.599, 4.019, 19.757], [1.802, 5.495, 18.174], [7.371, 0.511, 22.39], [1.86, 7.482, 20.133], [8.482, 5.761, 22.103], [5.996, 7.504, 23.852], [8.387, 7.481, 18.687], [7.368, 4.011, 22.384], [3.115, 0.52, 18.402], [4.703, 2.258, 23.488], [4.321, 6.01, 18.054], [5.957, 2.264, 21.906], [6.999, 0.681, 16.673], [0.747, 7.51, 23.866], [5.958, 9.254, 21.899], [2.119, 4.008, 22.383], [2.12, 0.507, 22.385], [0.737, 6.022, 16.458], [6.107, 2.706, 16.287], [2.273, 7.541, 16.531], [0.167, 4.091, 15.54], [9.466, 2.567, 16.035], [8.01, 7.148, 14.348], [1.973, 2.339, 18.236], [4.519, 2.094, 18.022], [2.27, 5.264, 15.213], [9.722, 5.852, 18.081], [4.341, 4.076, 16.383], [1.698, 9.398, 18.273], [9.67, 2.464, 18.082], [2.643, 0.22, 16.21], [0.709, 9.366, 16.119], [2.138, 2.662, 14.342], [7.547, 0.114, 14.646], [8.736, 4.969, 12.478], [3.315, 0.746, 14.17], [4.299, 6.114, 15.343], [6.304, 5.99, 15.069], [9.609, 0.455, 16.323], [8.062, 2.088, 14.642]]}, "structure_after_r2SCAN": {"cell_angstrom": [10.5, 10.5, 29.0], "elements": "Si O O O O O O Si O Si O O Si O Si Si O O O O O O O Si O Si Si Si O Si O O Si O Si O O O Si Si O O O O O O Si Si O O O O O O Si Si O O O O O Si Si O O O O Si O Si O Si Hf O O Hf O O Hf Hf Hf O O Hf O O Hf O O O O O O Hf Hf O O Hf O O O O O O O O Hf O O Hf O O Hf Hf O O Hf O O O O O O Hf O Hf O O O Hf O O O Hf Hf Hf Hf O O O O O Hf Hf Sc Ce O O Sc Ce O O O O O O O O Ce O Ce O Ce Ce O O O", "tags": "11101010101011101001100101010110001111101001011000011100110100110100000121111222111222112121221211121112111222122122121122212111121221212121222211111111111111111111111", "positions_angstrom": [[7.47, 4.214, 11.653], [0.962, 2.232, 9.372], [6.64, 8.14, 12.737], [4.388, 4.452, 5.967], [1.468, 8.191, 9.538], [7.135, 4.186, 5.9], [2.218, 2.082, 11.662], [8.097, 5.47, 6.276], [7.344, 2.613, 11.897], [2.338, 1.19, 5.712], [6.416, 1.411, 9.692], [5.652, 2.505, 7.345], [5.607, 7.482, 9.58], [7.074, 6.751, 9.657], [1.544, 4.383, 14.438], [0.326, 8.301, 8.337], [9.218, 9.876, 13.442], [5.387, 7.601, 7.945], [7.51, 8.94, 6.878], [4.428, 9.726, 12.911], [3.657, 4.244, 11.161], [2.685, 3.723, 7.68], [7.8, 0.941, 7.469], [10.279, 4.895, 11.915], [9.202, 10.196, 5.323], [6.327, 1.528, 11.289], [0.176, 9.542, 5.654], [0.254, 7.726, 10.583], [9.549, 5.746, 5.575], [3.571, 2.665, 10.959], [0.3, 8.567, 11.933], [5.148, 8.707, 5.683], [6.307, 1.23, 8.116], [0.181, 9.492, 7.268], [0.724, 2.08, 10.971], [6.076, 4.924, 11.979], [6.675, 0.137, 12.015], [4.586, 6.475, 10.346], [7.334, 5.317, 8.959], [5.132, 10.328, 5.939], [6.875, 3.114, 18.155], [1.743, 5.409, 5.739], [5.978, 4.854, 8.181], [0.081, 6.144, 10.922], [0.517, 6.892, 7.546], [3.538, 2.136, 9.429], [4.575, 5.515, 11.661], [0.481, 6.482, 5.972], [0.49, 7.967, 5.187], [2.345, 2.781, 5.254], [3.814, 0.568, 5.394], [5.533, 8.866, 10.439], [9.618, 8.177, 9.452], [0.832, 4.98, 13.098], [2.765, 4.144, 6.109], [6.256, 7.944, 6.614], [7.801, 4.272, 10.075], [4.045, 6.173, 13.012], [8.501, 5.274, 7.851], [4.801, 1.936, 11.713], [6.557, 0.323, 5.276], [7.849, 10.387, 6.207], [5.702, 9.253, 12.046], [0.02, 0.725, 11.493], [1.267, 0.123, 5.082], [10.371, 3.402, 11.311], [5.297, 0.058, 7.565], [2.272, 2.344, 8.425], [1.971, 1.234, 7.295], [5.749, 4.013, 6.791], [7.004, 6.656, 5.996], [0.105, 10.032, 12.636], [9.869, 2.813, 23.277], [4.177, 9.759, 17.997], [7.002, 4.643, 20.072], [0.466, 6.218, 19.6], [9.519, 9.719, 17.905], [3.471, 4.562, 23.704], [2.029, 8.061, 22.182], [4.62, 6.31, 23.27], [3.234, 4.465, 18.007], [7.352, 9.018, 15.354], [9.976, 7.724, 15.363], [9.867, 6.312, 23.286], [5.869, 6.311, 21.685], [5.911, 1.06, 23.651], [0.46, 2.826, 19.536], [1.787, 4.535, 20.043], [8.719, 8.063, 23.712], [7.043, 9.7, 18.235], [8.723, 1.069, 23.712], [1.791, 1.074, 19.979], [8.72, 4.561, 23.707], [4.618, 9.808, 23.276], [0.337, 9.822, 19.623], [0.619, 9.806, 21.7], [8.068, 4.391, 16.35], [8.272, 4.645, 18.382], [7.081, 6.388, 18.115], [0.662, 4.564, 23.65], [7.018, 8.013, 20.075], [1.335, 10.293, 13.667], [9.769, 4.564, 19.776], [3.147, 9.809, 21.888], [9.73, 8.043, 19.873], [9.766, 1.04, 19.75], [3.007, 8.11, 18.273], [8.398, 2.814, 21.888], [0.663, 1.062, 23.65], [7.284, 8.063, 22.179], [7.008, 1.128, 19.976], [3.471, 8.06, 23.703], [9.87, 9.812, 23.287], [5.626, 6.356, 19.543], [8.397, 9.815, 21.901], [3.143, 6.311, 21.887], [8.251, 0.923, 18.308], [0.626, 2.811, 21.695], [4.474, 8.039, 19.836], [4.461, 1.032, 19.782], [0.617, 6.315, 21.698], [3.15, 2.81, 21.894], [5.912, 4.567, 23.651], [5.581, 2.776, 19.616], [3.472, 1.059, 23.707], [5.551, 9.78, 19.59], [5.343, 1.653, 14.669], [4.491, 4.586, 19.549], [1.758, 6.027, 18.002], [7.285, 1.064, 22.184], [1.767, 8.018, 19.926], [8.396, 6.314, 21.897], [5.911, 8.057, 23.646], [8.304, 8.044, 18.475], [7.282, 4.564, 22.178], [3.038, 1.04, 18.222], [4.618, 2.811, 23.283], [4.27, 6.555, 17.785], [5.872, 2.817, 21.7], [7.365, 1.325, 16.538], [0.661, 8.063, 23.66], [5.872, 9.807, 21.693], [2.033, 4.56, 22.178], [2.034, 1.06, 22.18], [0.682, 6.406, 16.279], [6.188, 3.28, 15.981], [2.111, 8.027, 16.334], [0.326, 4.343, 15.538], [9.441, 2.934, 15.897], [8.024, 7.472, 14.27], [1.84, 2.86, 18.021], [4.36, 2.618, 17.859], [2.27, 5.689, 15.083], [9.664, 6.393, 17.895], [4.344, 4.549, 16.196], [1.616, 9.9, 18.068], [9.485, 2.801, 17.965], [2.668, 0.651, 16.023], [0.667, 9.793, 15.918], [2.392, 3.058, 14.23], [7.594, 0.545, 14.499], [8.701, 4.99, 12.427], [3.376, 1.014, 14.065], [4.333, 6.518, 15.175], [6.341, 6.154, 14.945], [9.91, 0.943, 15.697], [8.02, 2.59, 14.447]]}, "run_times": ["melt and quench of 2 cells with the learned potential PET-MAD, 64 runs (167 atoms): 2,553 to 7,236 s each on 4 vCPUs (AMD EPYC, Intel Xeon).", "r²SCAN relaxation, 128 runs (167 atoms): 514 to 8,829 s each on 16 vCPUs (AMD EPYC, Intel Xeon).", "HSE06 single point, 4 runs (167 atoms): 463 to 1,348 s each on 16 vCPUs (AMD EPYC, Intel Xeon)."]}